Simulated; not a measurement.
{"material": "amorphous SiO₂/largely crystalline HfO₂ with an oxide layer of 75% Ag and 25% Ti", "family": "dipole layers between amorphous silica and largely crystalline hafnia", "design": {"dopant": "Ag", "codopant": "Ti", "share": 25}, "added_cations_1e14_per_cm2": {"Ag": 5.44, "Ti": 1.81}, "method": "Learned potentials made this structure. NEP89 quenched the two films, and PET-MAD relaxed them, and then, with every mass set to 25 u, melted the middle of the stack at 5000 K, held it at 3200 K for 4.5 ps, cooled it to 1400 K in 9 ps and then to 100 K, and relaxed it. r²SCAN at 500 eV (PAW, Γ point, dipole correction) then relaxed it for up to 12 steps, towards 0.12 eV/Å. Atoms tagged 0 stayed where the potentials put them, and those tagged 2 moved as one body. The undoped stacks' and crystalline oxides' values were calculated beforehand in the DFT code, with the same PAW files. A threshold shift is the vacuum step of a blank, which is the same stack with a layer of HfO₂, less this stack's.", "check_against_measurements": "This method missed its check: for six elements, differences between mean shifts were 0.32 V off, where 0.25 was allowed and predicting no change gives 0.44. That supports a large change's direction, and not its size. The other quantities are unchecked. No measured shift was compared for Ag. Measured with Ti alone, in other stacks: about +0.25 V for 1 nm of its oxide (Maeng et al., Applied Physics Letters 96, 082905, 2010).", "limits": "There is no silicon channel, gate metal or fixed charge, and the layer was put at the interface by hand. The potentials have no explicit long-range electrostatics. PET-MAD's energies favour large dipoles more than r²SCAN's do, so it probably exaggerates differences between layers. The slab's free faces can set its gap. The melt's height is fixed by an assumed volume for each oxide, which the added thickness mostly repeats.", "note": "This is one small glass. Its step scatters from glass to glass by 0.6 to 1.2 V, depending on the layer, so only the mean of many is a prediction. A state's shares are as the DFT code divides it among the atoms, and another division would give other shares.", "zero_of_the_shifts": "The blank only adds HfO₂ to HfO₂, which should shift nothing, yet its vacuum step lies 0.26 ± 0.05 V from that of the stack with no layer, for an unknown cause. So the zero of these shifts is unsure by about that much, and those from the blank were mostly more negative than the measured ones.", "threshold_shift_of_all_cells_V": {"mean": -0.882, "standard_error": 0.079, "cells": 122, "mean_from_the_stack_with_no_layer": -0.603}, "r2SCAN": {"vacuum_step_hafnia_less_silica_eV": -1.119, "slab_gap_eV": 2.13, "highest_filled_state_shares": {"Si": 0.02, "O": 0.51, "Hf": 0.01, "Ag": 0.46, "Ti": 0.0}, "lowest_empty_state_shares": {"Si": 0.01, "O": 0.26, "Hf": 0.06, "Ag": 0.05, "Ti": 0.62}, "threshold_shift_V": -0.286, "largest_force_left_eV_per_angstrom": 0.291, "dopants": {"Ag": {"effective_coordination_number": 2.95, "oxygen_bond_angstrom": 2.243, "share_of_its_oxygens_on_Si": 0.65, "share_of_its_oxygens_on_Hf": 0.29}, "Ti": {"effective_coordination_number": 4.15, "oxygen_bond_angstrom": 1.87, "share_of_its_oxygens_on_Si": 0.5, "share_of_its_oxygens_on_Hf": 0.5}}, "Si_O_Si_bridges": 44, "oxygens_on_one_Si": 9, "O_O_bonds": 0}, "structure_from_the_learned_potentials": {"cell_angstrom": [10.5, 10.5, 28.0], "elements": "Si O Si O O Si Si O Si O O O O Si O Si O O O O Si O Si O O Si Si Si O O O O Si O O Si O O O Si O O O Si O Si O O O O O O O Si Si O O O O O O O Si Si Si O Si O O Si O O O Hf O O O Hf Hf O Hf O O O O O O O O O O Hf O O O Hf O O O Hf O O O O O Hf O O O Hf O Hf O Hf Hf O Hf O O O O O Hf Hf O Hf Hf O O O Hf O Hf Hf O O Hf O O O Hf O Hf Hf Ag Ag O O O Ti Ag Ti O Ag Ag O Ag O O", "tags": "000011000110111111111010000111101010110101001101010011001110000000001100122111212212122122211111112122112221221221221211122211112212211221222111111111111111111", "positions_angstrom": [[4.75, 7.036, 8.352], [2.42, 5.132, 5.606], [0.911, 1.338, 5.871], [9.968, 1.146, 5.102], [0.61, 0.556, 12.218], [7.099, 5.45, 8.981], [4.015, 5.354, 5.984], [6.361, 6.863, 8.562], [9.177, 10.267, 5.535], [9.85, 9.176, 10.875], [0.712, 7.057, 15.02], [8.077, 5.046, 7.705], [10.2, 0.547, 14.8], [4.516, 0.664, 10.805], [10.025, 7.325, 9.164], [0.086, 8.121, 11.89], [6.005, 4.356, 9.573], [0.114, 4.81, 9.732], [4.582, 0.653, 9.138], [1.92, 8.843, 9.347], [1.664, 4.833, 9.081], [4.184, 5.686, 7.593], [3.083, 8.316, 10.834], [8.884, 2.545, 7.817], [4.571, 6.675, 5.196], [6.017, 2.934, 5.959], [1.333, 4.062, 6.2], [7.16, 1.307, 11.064], [3.893, 7.442, 12.132], [8.136, 5.712, 10.187], [3.503, 9.95, 11.126], [9.097, 10.41, 7.175], [0.56, 10.277, 13.727], [2.568, 8.235, 5.215], [4.411, 2.321, 11.007], [8.727, 3.839, 6.844], [1.658, 7.979, 11.606], [7.097, 1.23, 9.416], [7.56, 3.459, 5.754], [9.703, 6.085, 10.173], [10.188, 4.301, 6.207], [8.543, 0.84, 11.69], [1.618, 2.688, 5.365], [0.97, 7.788, 8.568], [1.801, 6.377, 8.572], [9.943, 0.261, 11.108], [4.386, 8.223, 7.292], [1.998, 9.743, 14.331], [6.209, 0.022, 7.211], [10.056, 0.904, 9.611], [0.701, 8.116, 7.033], [10.209, 9.089, 5.015], [2.701, 4.326, 10.142], [5.512, 3.616, 10.971], [6.171, 10.5, 5.581], [0.667, 1.459, 7.471], [4.166, 1.004, 18.729], [5.113, 4.752, 12.024], [4.077, 7.539, 9.734], [5.818, 1.536, 5.12], [7.659, 10.104, 5.005], [1.819, 3.884, 7.722], [4.148, 8.184, 5.669], [5.887, 1.155, 8.321], [1.2, 8.951, 5.729], [4.926, 4.071, 5.567], [9.696, 1.158, 8.061], [5.078, 9.391, 5.08], [9.962, 6.633, 11.7], [5.361, 7.425, 15.318], [1.77, 10.483, 5.741], [5.759, 2.565, 7.53], [1.428, 9.571, 17.104], [4.33, 2.605, 22.57], [0.33, 9.609, 20.982], [4.393, 4.694, 18.505], [5.941, 0.318, 11.517], [5.06, 9.33, 18.878], [6.996, 7.855, 21.468], [1.344, 0.786, 19.141], [4.332, 6.104, 22.569], [3.187, 0.856, 22.992], [8.623, 7.453, 15.825], [5.629, 7.854, 22.94], [1.704, 7.877, 19.414], [0.332, 6.107, 20.982], [5.58, 9.608, 20.984], [5.728, 8.94, 14.839], [0.377, 4.355, 22.937], [8.106, 2.605, 21.179], [8.108, 6.106, 21.177], [2.124, 8.215, 15.615], [6.714, 7.993, 19.336], [8.99, 9.906, 18.153], [6.614, 2.806, 17.324], [5.88, 6.093, 18.782], [6.464, 9.694, 17.456], [10.3, 8.839, 13.312], [8.436, 4.356, 22.99], [2.652, 6.114, 18.821], [5.577, 2.607, 20.983], [3.188, 7.856, 22.991], [5.899, 7.081, 16.808], [10.207, 4.609, 18.091], [0.327, 2.604, 20.979], [9.582, 2.604, 22.567], [3.186, 4.356, 22.995], [4.117, 1.241, 15.842], [5.628, 4.354, 22.939], [9.584, 9.604, 22.57], [6.719, 1.061, 19.312], [9.581, 6.104, 22.567], [0.38, 0.856, 22.939], [8.3, 4.112, 17.651], [1.745, 4.356, 21.466], [2.858, 9.606, 21.18], [2.715, 0.701, 17.317], [5.58, 6.105, 20.982], [9.935, 7.605, 18.06], [6.98, 0.826, 15.698], [1.883, 4.313, 19.409], [8.438, 0.857, 22.994], [4.332, 9.606, 22.569], [6.995, 0.856, 21.469], [5.857, 6.382, 14.149], [0.37, 9.301, 18.796], [7.983, 8.074, 17.552], [6.814, 4.248, 19.381], [2.855, 2.606, 21.181], [2.859, 6.104, 21.18], [5.357, 2.742, 18.899], [5.628, 0.857, 22.941], [1.744, 0.855, 21.465], [10.228, 6.251, 16.514], [3.766, 7.235, 15.09], [8.107, 9.606, 21.186], [1.747, 7.856, 21.466], [3.206, 4.779, 14.002], [8.438, 7.853, 22.994], [0.379, 7.857, 22.938], [6.994, 4.356, 21.466], [9.204, 2.264, 18.113], [7.768, 0.93, 17.596], [0.599, 2.872, 18.733], [7.576, 5.264, 14.545], [2.197, 3.888, 15.614], [6.859, 2.832, 11.516], [1.824, 6.407, 17.116], [7.803, 6.038, 18.009], [5.432, 10.407, 15.873], [8.546, 9.575, 14.98], [4.288, 6.012, 13.099], [1.75, 2.485, 17.146], [2.38, 0.373, 8.553], [4.798, 3.216, 14.949], [9.038, 4.631, 15.873], [2.265, 4.223, 12.159], [3.999, 9.491, 17.069], [4.256, 7.441, 18.954]]}, "structure_after_r2SCAN": {"cell_angstrom": [10.5, 10.5, 28.0], "elements": "Si O Si O O Si Si O Si O O O O Si O Si O O O O Si O Si O O Si Si Si O O O O Si O O Si O O O Si O O O Si O Si O O O O O O O Si Si O O O O O O O Si Si Si O Si O O Si O O O Hf O O O Hf Hf O Hf O O O O O O O O O O Hf O O O Hf O O O Hf O O O O O Hf O O O Hf O Hf O Hf Hf O Hf O O O O O Hf Hf O Hf Hf O O O Hf O Hf Hf O O Hf O O O Hf O Hf Hf Ag Ag O O O Ti Ag Ti O Ag Ag O Ag O O", "tags": "000011000110111111111010000111101010110101001101010011001110000000001100122111212212122122211111112122112221221221221211122211112212211221222111111111111111111", "positions_angstrom": [[4.75, 7.036, 8.352], [2.42, 5.132, 5.606], [0.911, 1.338, 5.871], [9.968, 1.146, 5.102], [0.616, 0.731, 12.15], [7.124, 5.474, 9.0], [4.015, 5.354, 5.984], [6.361, 6.863, 8.562], [9.177, 10.267, 5.535], [9.991, 9.218, 10.849], [1.3, 7.566, 14.864], [8.077, 5.046, 7.705], [10.302, 0.682, 14.764], [4.489, 0.766, 10.812], [10.034, 7.353, 9.192], [0.216, 8.191, 11.891], [6.017, 4.437, 9.67], [0.127, 4.852, 9.768], [4.567, 0.746, 9.15], [1.932, 8.853, 9.329], [1.662, 4.839, 9.07], [4.184, 5.686, 7.593], [3.118, 8.417, 10.765], [8.884, 2.545, 7.817], [4.571, 6.675, 5.196], [6.017, 2.934, 5.959], [1.333, 4.062, 6.2], [7.157, 1.285, 11.045], [4.132, 7.74, 12.043], [8.159, 5.766, 10.208], [3.429, 10.073, 11.061], [9.097, 10.41, 7.175], [0.687, 10.481, 13.667], [2.568, 8.235, 5.215], [4.445, 2.409, 11.076], [8.727, 3.839, 6.844], [1.765, 7.908, 11.577], [7.107, 1.198, 9.405], [7.56, 3.459, 5.754], [9.726, 6.128, 10.215], [10.188, 4.301, 6.207], [8.508, 0.726, 11.686], [1.618, 2.688, 5.365], [0.97, 7.788, 8.568], [1.79, 6.378, 8.55], [9.966, 0.305, 11.093], [4.386, 8.223, 7.292], [2.221, 10.136, 14.115], [6.209, 0.022, 7.211], [10.027, 0.954, 9.612], [0.701, 8.116, 7.033], [10.209, 9.089, 5.015], [2.712, 4.311, 10.107], [5.584, 3.678, 11.075], [6.171, 10.5, 5.581], [0.667, 1.459, 7.471], [4.77, 1.73, 18.509], [5.256, 4.712, 12.275], [4.06, 7.539, 9.708], [5.818, 1.536, 5.12], [7.659, 10.104, 5.005], [1.819, 3.884, 7.722], [4.148, 8.184, 5.669], [5.887, 1.155, 8.321], [1.2, 8.951, 5.729], [4.926, 4.071, 5.567], [9.696, 1.158, 8.061], [5.078, 9.391, 5.08], [9.985, 6.722, 11.746], [5.921, 7.923, 15.108], [1.77, 10.483, 5.741], [5.759, 2.565, 7.53], [2.027, 10.214, 16.936], [4.911, 3.298, 22.387], [0.911, 10.301, 20.799], [4.988, 5.364, 18.365], [5.901, 0.35, 11.513], [5.722, 10.034, 18.704], [7.577, 8.548, 21.285], [1.936, 1.46, 18.969], [4.914, 6.796, 22.386], [3.768, 1.548, 22.809], [9.21, 8.084, 15.662], [6.21, 8.546, 22.757], [2.289, 8.567, 19.247], [0.913, 6.8, 20.799], [6.162, 10.3, 20.801], [6.257, 9.464, 14.64], [0.958, 5.047, 22.754], [8.687, 3.298, 20.996], [8.69, 6.798, 20.994], [2.647, 8.758, 15.487], [7.332, 8.68, 19.143], [9.582, 10.59, 17.954], [7.215, 3.461, 17.177], [6.483, 6.78, 18.579], [7.071, 10.32, 17.216], [10.484, 8.994, 13.266], [9.018, 5.048, 22.807], [3.265, 6.817, 18.677], [6.159, 3.299, 20.8], [3.769, 8.549, 22.808], [6.431, 7.645, 16.613], [10.768, 5.261, 17.896], [0.908, 3.297, 20.796], [10.163, 3.297, 22.384], [3.767, 5.048, 22.812], [4.506, 1.719, 15.51], [6.209, 5.047, 22.756], [10.166, 10.297, 22.387], [7.306, 1.661, 19.116], [10.162, 6.797, 22.384], [0.961, 1.549, 22.756], [8.856, 4.778, 17.412], [2.326, 5.048, 21.283], [3.439, 10.299, 20.997], [3.282, 1.339, 17.176], [6.162, 6.797, 20.799], [10.527, 8.281, 17.895], [7.365, 1.535, 15.53], [2.439, 5.012, 19.223], [9.02, 1.55, 22.811], [4.913, 10.298, 22.386], [7.576, 1.548, 21.286], [6.345, 6.838, 13.971], [0.937, 9.981, 18.611], [8.608, 8.752, 17.353], [7.41, 4.935, 19.205], [3.436, 3.299, 20.998], [3.44, 6.797, 20.997], [5.949, 3.458, 18.712], [6.209, 1.55, 22.758], [2.326, 1.547, 21.282], [10.769, 6.874, 16.376], [4.309, 7.785, 14.891], [8.688, 10.298, 21.003], [2.328, 8.548, 21.283], [3.178, 5.628, 13.853], [9.019, 8.545, 22.811], [0.96, 8.549, 22.755], [7.575, 5.048, 21.283], [9.787, 2.923, 17.898], [8.334, 1.595, 17.37], [1.159, 3.549, 18.555], [8.575, 6.255, 13.83], [2.728, 4.507, 15.486], [6.934, 2.82, 11.497], [2.408, 7.121, 17.0], [8.41, 6.711, 17.837], [5.934, 10.989, 15.666], [8.414, 10.032, 14.216], [4.595, 6.459, 13.143], [2.337, 3.128, 16.986], [2.332, 0.451, 8.645], [4.779, 3.255, 13.976], [9.552, 5.335, 15.666], [2.419, 4.834, 12.065], [4.599, 10.156, 16.947], [4.877, 8.144, 18.795]]}, "run_times": ["melt and quench of 2 cells with the learned potential PET-MAD, 64 runs (159 atoms): 2,038 to 5,096 s each on 4 vCPUs (AMD EPYC, Intel Xeon).", "r²SCAN relaxation, 122 runs (159 atoms): 91 to 1,051 s each on 16 vCPUs (AMD EPYC, Intel Xeon).", "HSE06 single point, 4 runs (159 atoms): 439 to 852 s each on 16 vCPUs (AMD EPYC, Intel Xeon)."]}